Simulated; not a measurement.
{"formula": "Bi2O3", "space_group": "Pbcn", "property": "orbital make-up of the electronic states", "method": {"name": "r²SCAN, with Löwdin's projections of the states", "program": "our DFT code", "known_error": "In our tests on 61 crystals, our DFT code and VASP agreed within 0.05 eV on a centre and 1 point on a share nine times in ten, but another choice of orbitals often changes a share by 10 to 60% of itself, and typically moves a centre by 0.1 eV, or by 0.3 for an early metal's d and 0.7 for a metal's p."}, "notes": ["Our DFT code projects the states on free atoms' orbitals, made orthogonal by Löwdin's method, and our own script averages over energy, so counts and shares are approximate.", "A shell's centre is the mean energy of the middle 80% of its filled states, over all its element's atoms, and its marks are the means around their 10% and 90% points. Its count includes its share of the bonds, so a formally empty shell has one too.", "What a shell has below the lowest energy that is counted, as in the 2s bands of N, O and F, is left out, so its count can be short.", "Energies are from the valence-band top, and states are counted down to −12 eV, or −17 for Bi 6s. A shell may have gaps between its marks, so its centre is a mean and needn't be a level. Weight in a distant band can pull a mark far out, and the centre too.", "The shares of the highest filled and the lowest empty state are means over any states that are degenerate with them. Those within 0.3 eV can differ, since a flatter band nearby can outweigh that state.", "The rest of the states lies in shells that aren't named, such as most elements' outer s, or in no orbital, as between the atoms.", "These states are calculated without spin–orbit coupling, which would split Bi 6p.", "The remaining notes are on the crystal's structure and ground state.", "With spin–orbit coupling a gap in r²SCAN is usually too narrow, so it needn't be nearer the real one than the gap without."], "structure": {"cell": {"a": 12.097, "b": 5.287, "c": 5.511}, "sites": [["Bi", "8d", 0.1248, 0.2052, 0.0533], ["O", "4c", 0, 0.9538, 0.25], ["O", "8d", 0.2006, 0.1166, 0.4098]], "relaxed_in": "r²SCAN", "starting_structure": "a calculated one from the Alexandria database"}, "values": {"filled_shells": {"Bi 6s": {"electrons_per_atom": 1.7, "centre_eV": -8.37, "lower_mark_eV": -10.1, "upper_mark_eV": -1.3}, "Bi 6p": {"electrons_per_atom": 1.5, "centre_eV": -3.31, "lower_mark_eV": -4.8, "upper_mark_eV": -1.0}, "O 2p": {"electrons_per_atom": 5.0, "centre_eV": -2.41, "lower_mark_eV": -5.6, "upper_mark_eV": -0.7}}, "shares_within_0.3_eV_of_the_valence_band_top_percent": {"O 2p": 74, "Bi 6s": 13, "Bi 6p": 10, "the rest": 3}, "shares_within_0.3_eV_of_the_conduction_band_bottom_percent": {"Bi 6p": 63, "O 2p": 17, "Bi 6s": 4, "the rest": 16}, "shares_of_the_highest_filled_state_percent": {"O 2p": 74, "Bi 6s": 15, "Bi 6p": 9, "the rest": 3}, "shares_of_the_lowest_empty_state_percent": {"Bi 6p": 64, "O 2p": 16, "Bi 6s": 3, "the rest": 17}}, "ground_state": {"method": "r²SCAN", "program": "our DFT code", "energy_above_hull_meV_per_atom": 6, "magnetic_order": "none"}, "notes_on_the_results": {"notes": ["The remaining notes are on the crystal's structure and ground state.", "The crystal lies 6 meV per atom above another structure of this formula, a measured one (COD 1526458) in space group P2_1/c.", "Without spin–orbit coupling, a wide gap in r²SCAN of an oxide of Bi is typically within about 10% of the measured edge of absorption."]}, "run_times": {"this_property": ["Our DFT code, r²SCAN single point with density of states (20 atoms, 75 k-points, 550-point k-mesh for the density of states): 29 s on 16 vCPUs (AMD EPYC)."]}}